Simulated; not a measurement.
{"formula": "MgNbPt2", "space_group": "P4/mmm", "property": "relaxed structure and formation energy", "method": {"name": "r²SCAN", "program": "our DFT code", "known_error": "On alloys and other crystals with few anions or none in our tests, it missed measured formation enthalpies by 0.05 eV per atom and volumes by 1.5% on average. Its competing phases and elements may have used any of our builds. Put on one zero, their energies agreed within 0.13 meV per atom in nine of ten, but about one magnetic run in fifty ended in another state."}, "notes": ["A learned potential took the relaxation's first steps, and DFT finished it. No distortion of lower symmetry was looked for, except any that an order of spins or orbitals brings, so the crystal may be unstable against one.", "The values with spin–orbit coupling rest on a further run, with no atom moved. All the others leave it out. In our tests on six compounds, our DFT code and VASP differed by 0.01 eV per atom on average in the coupling's effect on the formation energy.", "The hull is built from a list of measured and predicted phases of these elements, in the same method. Most of those were relaxed by a learned potential and then loosely by DFT, which in a few left the potential's cell as it was.", "In our tests the cohesive energies of 22 transition metals missed by 0.4 eV per atom on average, and a compound carries its elements' errors in proportion.", "The states at the Fermi level are averaged over about 0.1 eV.", "The formation energy is relative to hcp Mg, bcc Nb and fcc Pt.", "Our list of phases has no other structure of this formula, so none was compared."], "values": {"formation_energy_eV_per_atom": -0.809, "energy_above_hull_meV_per_atom": 2, "cohesive_energy_eV_per_atom": 5.68, "band_gap_eV": 0.0, "states_at_fermi_level_per_eV_per_atom": 0.32, "unenhanced_sommerfeld_coefficient_mJ_per_K2_per_mol_of_atoms": 0.77, "density_g_per_cm3": 13.31, "volume_Å3_per_atom": 15.82, "magnetic_order": "none", "formation_energy_with_spin_orbit_eV_per_atom": -0.788, "band_gap_with_spin_orbit_eV": 0.0, "states_at_fermi_level_with_spin_orbit_per_eV_per_atom": 0.34, "dimensions_of_bonding": 3, "is_polar": false, "nearest_neighbours_Å": {"Mg–Pt": 2.77, "Nb–Pt": 2.82}, "neighbours": {"Mg": "8 Pt at 2.77 Å and 4 Mg at 2.88 Å [cuboctahedron]", "Nb": "8 Pt at 2.82 Å and 4 Nb at 2.88 Å [cuboctahedron]", "Pt": "4 Mg at 2.77 Å, 4 Nb at 2.82 Å and 4 Pt at 2.88 Å [cuboctahedron]"}, "shortest_distances_of_other_pairs_Å": {"Mg–Nb": 3.82}, "lowest_mixture_of_other_formulas": [{"formula": "MgPt", "space_group": "P4/mmm", "share_of_atoms": 0.5, "formation_energy_eV_per_atom": -0.912, "structure_is_by_analogy": true}, {"formula": "NbPt", "space_group": "P4/mmm", "share_of_atoms": 0.5, "formation_energy_eV_per_atom": -0.71, "structure_is_by_analogy": true}], "energy_above_that_mixture_meV_per_atom": 2}, "structure": {"cell": {"a": 2.879, "c": 7.634}, "sites": [["Mg", "1a", 0, 0, 0], ["Nb", "1b", 0, 0, 0.5], ["Pt", "2h", 0.5, 0.5, 0.2453]], "relaxed_in": "r²SCAN", "before_relaxation": {"source": "a calculated one from the Open Quantum Materials Database", "space_group": "P4/mmm", "cell": {"a": 2.897, "c": 7.67}, "sites": [["Mg", "1a", 0, 0, 0], ["Nb", "1b", 0, 0, 0.5], ["Pt", "2h", 0.5, 0.5, 0.2466]]}}, "notes_on_the_results": {"notes": ["The relaxed crystal is itself among the listed phases, one from OQMD.", "No lower state came from starting with parallel or opposed spins."]}, "run_times": {"relaxation_and_ground_state": ["The learned potential PET-MAD, first guess at the structure, which DFT may not use (4 atoms): 10 s on 4 vCPUs (AMD EPYC).", "Our DFT code, r²SCAN single point, 10 runs: from 5 s (4 atoms, 486 k-points, spin-polarised, light settings) to 21 s (8 atoms, 288 k-points, spin-polarised, light settings) on 4 vCPUs, summing to 93 s.", "Our DFT code, r²SCAN relaxation (4 atoms, 588 k-points, 5 steps): 3 s on 16 vCPUs (AMD EPYC).", "Our DFT code, r²SCAN relaxation (4 atoms, 3,072 k-points, 4 steps): 11 s on 4 vCPUs (AMD EPYC 9R45).", "Our DFT code, r²SCAN single point with band energies (4 atoms, 726 k-points, bands at 288 k-points): 17 s on 4 vCPUs (Intel Xeon Platinum 8488C).", "Our DFT code, r²SCAN single point with density of states (4 atoms, 2,250 k-points): 9 s on 4 vCPUs (AMD EPYC 9R45).", "Our DFT code, r²SCAN+SOC single point with density of states (4 atoms, 2,250 k-points): 51 s on 4 vCPUs (Intel Xeon Platinum 8488C).", "Together these used 14 vCPU-minutes."]}}